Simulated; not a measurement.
{"title": "2 N (adatoms) → N₂(g), at two adatoms in neighbouring hollows (bare N and bare N) on AlN(0001) with N adatoms", "sort": "desorption of a group V dimer", "process": "epitaxy on AlN from the vapour, or its doping, pretreatment or contamination", "equation": "2 N (adatoms) → N₂(g)", "surface": "AlN(0001) with N adatoms: the face that ends in Al, with one adatom to four top atoms. One is moved from the 2×2 pattern to the hollow beside another, at a cost that isn't counted. It is clean. The site is two adatoms in neighbouring hollows (N and N), which are bare.", "series": [{"series": "desorption of a group V dimer, as the crystal changes (reaction: 2 N (adatoms) → N₂(g); face: (0001) with N adatoms; cover of the other sites: none; at two adatoms in neighbouring hollows (bare N and bare N))", "what_changes": "the crystal", "here": "AlN"}], "method": {"slab": "The slab has 8 atomic layers, and was built at the bulk's r²SCAN+rVV10 lattice constants. Its lowest two layers are held, as is the underside's ending of H on three dangling bonds in four and BF₃ on the fourth. The top's reconstruction and cover were chosen, and weren't tested against others. For this record DFT relaxed all but the 45 held atoms of the slab's 120 (Al₄₈B₃N₅₁H₉F₉), in a periodic cell of 10.75 by 10.75 Å at 120° (1.00 nm²) that is 27.5 Å high.", "dft": "Plane-wave PAW DFT in our DFT code, with a cutoff of 570 eV (around which the plane waves fade out), a 2×2 mesh of k-points shifted from Γ by 0.5 and 0.5 of a step, Gaussian smearing of 0.02 eV and a dipole correction. Each gas is one molecule in a box, at the same cutoff. Structures were converged on r²SCAN+rVV10's own forces, to 0.03 eV/Å unless a doubt says otherwise, by our optimiser, in which a learned potential only chooses the next point. Each energy is then a single point with a search for lower electronic states, magnetic ones included. The values in HSE06-D3(BJ), rev-vdW-DF2 and RPBE are such single points on r²SCAN+rVV10's structures, and not those methods' own minima or saddles. RPBE has no dispersion term, so can put a state that dispersion binds, as it does a large adsorbed molecule, far too high.", "search": "Paths were searched with the potential PET-MAD (PET-MAD-S 1.6, learned from r²SCAN without spin), with D3(BJ) added. From 1 choice of reacting atoms it relaxed 123 poses with the bonds half made, tried to climb from 9 of them to saddles, and drove the bonds from 10 other starts, and found 6 paths, repeats included. 2 of the lowest paths were then tried in DFT. The record gives one that runs downhill from the gas if there is one, and otherwise the lowest, preferring those without side reactions. Each saddle has a negative curvature in DFT, and was followed down on both sides. A lower path, or another reaction altogether, may exist.", "zero_point_terms": "They are harmonic, from the vibrations of 16 atoms at and around the reacting bonds, with all the others held. Each is for r²SCAN+rVV10's own states, and needn't suit a method whose value is between others."}, "known_errors": ["This sort of step hasn't been checked against measurements. Where 17 of our saddles' energies from the gas were set against experiments, mostly for small molecules on silicon and metals, r²SCAN+rVV10 was off by 0.38 eV on average (70% of their mean size), and too low in 16. On the same structures the error was 0.30 eV (55%) in rev-vdW-DF2, 0.28 eV (51%) in RPBE.", "In 94 random steps of this kind, a second search with two to four times the tries found a path more than 0.1 eV lower, or one with no barrier, in 6, where barriers averaged 1.0 eV. Six slower ones hadn't ended, and neither search can find a mechanism that wasn't among its routes.", "On our structures, mostly of non-metals, VASP's single points repeated 133 of r²SCAN+rVV10's barriers to 0.008 eV on average (1% of their mean size), and 159 reaction energies to 0.012 eV (1%). A finer k-mesh moved such values by under 0.01 eV on average (under 1%), and by 0.17 eV at most.", "Energies are electronic ones, extrapolated to no smearing, with no zero-point, thermal or entropy terms and no spin–orbit coupling. They hold for this slab and coverage, and the slab's size wasn't varied for this case."], "doubts": ["Some of these results are doubtful; see the notes after them."], "reacting_bonds": {"site_and_mechanism": "the two atoms leave together", "bonds_to_form": ["N118–N120"], "bonds_to_break": ["N118–Al6", "N118–Al7", "N118–Al10", "N120–Al4", "N120–Al6", "N120–Al8"]}, "outcome": "Two saddles were found on the path. After that the atoms had to be dragged into the product's bonding, and fell out of it when they were let go, so the path's end is no minimum. The path's end lies 0.11 eV above saddle 1, so the whole step needs more than its barrier. The path's largest rise is from the surface before the step to the products apart.", "values": [{"quantity": "barrier, for a part of the step", "definition": "The energy of saddle 1 less that of the surface before the step. It's the path's largest rise from a minimum to a later saddle.", "eV": {"r²SCAN+rVV10": 3.25, "HSE06-D3(BJ)": 3.47, "rev-vdW-DF2": 3.04, "RPBE": 2.99}, "agreement": "The slab's 3 methods with dispersion span 0.43 eV, or 13% of r²SCAN+rVV10's value.", "zero_point_term_to_add_eV": {"r²SCAN+rVV10": -0.09}}, {"quantity": "largest rise", "definition": "Each method's own largest rise from one state to a later one, between the reactants and the products, among the states that it calculated. In r²SCAN+rVV10 it's from the surface before the step to the products apart.", "eV": {"r²SCAN+rVV10": 3.43, "HSE06-D3(BJ)": 3.68, "rev-vdW-DF2": 3.31, "RPBE": 2.99}, "agreement": "The slab's 3 methods with dispersion span 0.37 eV, or 11% of r²SCAN+rVV10's value.", "zero_point_term_to_add_eV": {"r²SCAN+rVV10": -0.15}}, {"quantity": "reaction energy", "definition": "The energy of the products apart less that of the surface before the step. It's negative where the step releases energy. The surface after was relaxed from this path's end, and may not be in its lowest form.", "eV": {"r²SCAN+rVV10": 3.43, "HSE06-D3(BJ)": 3.68, "rev-vdW-DF2": 3.31, "RPBE": 2.6}, "agreement": "The slab's 3 methods with dispersion agree on the sign, and span 0.37 eV, or 11% of r²SCAN+rVV10's value. RPBE, without dispersion, has the same sign as r²SCAN+rVV10.", "zero_point_term_to_add_eV": {"r²SCAN+rVV10": -0.15}}], "notes": ["Where two minima follow each other on the path, the saddle between them wasn't located. They can differ in conformation or in bonding.", "No rate is given, since the barrier or the vibrations that were calculated don't support one."], "states": {"about": "All of these are r²SCAN+rVV10's, unless a key names another method. An atom's number is its place in the cell, and a bonded neighbour is any atom within about 1.3 times the sum of the covalent radii, which at a saddle can be a mere contact. Energies count from the surface before the step, with any arriving gas far away. An imaginary wavenumber is from DFT's curvature along a direction that the optimiser's model gave, so its size is a lower limit. Stiff vibrations are the harmonic ones above 1300 cm⁻¹, of the atoms around the reacting bonds alone. Atoms' moments are Hirshfeld's. A slab's gap and edges are those of the whole thin slab at its k-points, surface states and underside included, so they aren't the material's own. Those points omit Γ, so they can overstate even the slab's gap, and serve only to compare states. Where a molecule has no bound empty level, its LUMO is a state of its box. The dipole is the whole cell's, and is positive where its positive end is on top.", "in_order": [{"state": "the surface before the step", "is": "a minimum", "energy_eV": 0.0, "lengths_Å": {"N118–N120": 3.28, "N118–Al6": 1.89, "N118–Al7": 1.84, "N118–Al10": 1.86, "N120–Al4": 1.83, "N120–Al6": 1.88, "N120–Al8": 1.87}, "bonded_neighbours_Å": {"Al4": "N120 1.83, N16 1.88, N18 1.94, N14 2.14", "Al6": "N120 1.88, N118 1.89, N20 1.96, N16 2.39, N17 2.44", "Al7": "N118 1.84, N17 1.85, N22 1.93, N19 2.10", "Al8": "N20 1.86, N120 1.87, N18 1.92, N21 1.93", "Al10": "N20 1.86, N118 1.86, N22 1.90, N24 2.03", "N118": "Al7 1.84, Al10 1.86, Al6 1.89", "N120": "Al4 1.83, Al8 1.87, Al6 1.88"}, "bader_charges_e": {"Al4": 2.44, "Al6": 2.45, "Al7": 2.46, "Al8": 2.47, "Al10": 2.46, "N118": -2.35, "N120": -2.35}, "gap_eV": {"r²SCAN+rVV10": 1.65, "HSE06-D3(BJ)": 2.4}, "band_edges_from_the_vacuum_eV": {"r²SCAN+rVV10": {"highest_filled": -5.49, "lowest_empty": -3.84}, "HSE06-D3(BJ)": {"highest_filled": -5.99, "lowest_empty": -3.58}}, "dipole_e_Å": 0.25}, {"state": "the path's start", "is": "a minimum", "energy_eV": 0.0, "lengths_Å": {"N118–N120": 3.28, "N118–Al6": 1.89, "N118–Al7": 1.84, "N118–Al10": 1.86, "N120–Al4": 1.83, "N120–Al6": 1.88, "N120–Al8": 1.87}}, {"state": "saddle 1", "is": "a saddle", "energy_eV": 3.25, "lengths_Å": {"N118–N120": 2.01, "N118–Al6": 1.88, "N118–Al7": 3.11, "N118–Al10": 1.99, "N120–Al4": 1.98, "N120–Al6": 1.99, "N120–Al8": 1.84}, "angles_deg": {"Al6–N118–N120": 62, "Al7–N118–N120": 134, "Al10–N118–N120": 105, "Al4–N120–N118": 140, "Al6–N120–N118": 56, "Al8–N120–N118": 100}, "imaginary_wavenumber_per_cm": 307, "bonded_neighbours_Å": {"Al4": "N16 1.88, N18 1.90, N120 1.98, N14 2.19", "Al6": "N118 1.88, N20 1.94, N120 1.99, N16 2.01, N17 2.03", "Al7": "N17 1.90, N22 1.92, N19 1.95", "Al8": "N120 1.84, N20 1.85, N21 1.88, N18 1.91", "Al10": "N20 1.85, N22 1.96, N118 1.99, N24 2.02", "N118": "Al6 1.88, Al10 1.99", "N120": "Al8 1.84, Al4 1.98, Al6 1.99"}, "bader_charges_e": {"Al4": 2.42, "Al6": 2.5, "Al7": 1.9, "Al8": 2.49, "Al10": 2.44, "N118": -1.45, "N120": -1.8}, "moments_muB": {"cell": 0.0, "Al2": 0.52, "Al7": -0.48, "N120": -0.11}, "gap_eV": {"r²SCAN+rVV10": 1.06, "HSE06-D3(BJ)": 1.4}, "dipole_e_Å": 0.06}, {"state": "intermediate 1", "is": "a minimum", "energy_eV": 3.18, "lengths_Å": {"N118–N120": 1.67, "N118–Al6": 1.87, "N118–Al7": 3.39, "N118–Al10": 2.06, "N120–Al4": 1.98, "N120–Al6": 2.04, "N120–Al8": 1.83}}, {"state": "intermediate 2", "is": "a minimum", "energy_eV": 2.69, "lengths_Å": {"N118–N120": 1.17, "N118–Al6": 2.07, "N118–Al7": 4.45, "N118–Al10": 4.0, "N120–Al4": 2.07, "N120–Al6": 2.79, "N120–Al8": 3.29}}, {"state": "saddle 2", "is": "a saddle", "energy_eV": 3.06, "lengths_Å": {"N118–N120": 1.11, "N118–Al6": 2.02, "N118–Al7": 3.73, "N118–Al10": 3.68, "N120–Al4": 3.51, "N120–Al6": 2.97, "N120–Al8": 4.01}, "angles_deg": {"Al6–N118–N120": 142, "Al7–N118–N120": 159, "Al10–N118–N120": 137, "Al4–N120–N118": 82, "Al6–N120–N118": 25, "Al8–N120–N118": 62}, "imaginary_wavenumber_per_cm": 114, "stiff_vibrations_per_cm": [2067], "bonded_neighbours_Å": {"Al4": "N18 1.90, N14 1.91, N16 1.94", "Al6": "N20 1.85, N17 1.86, N16 1.87, N118 2.02", "Al7": "N19 1.91, N22 1.93, N17 1.95", "Al8": "N21 1.86, N18 1.91, N20 1.92", "Al10": "N24 1.93, N20 1.93, N22 1.94", "N118": "N120 1.11, Al6 2.02", "N120": "N118 1.11"}, "bader_charges_e": {"Al4": 1.9, "Al6": 2.5, "Al7": 1.8, "Al8": 1.85, "Al10": 1.83, "N118": -0.41, "N120": 0.09}, "moments_muB": {"cell": 0.0, "Al7": 0.44, "Al8": 0.43, "Al2": 0.41, "Al4": -0.4}, "gap_eV": {"r²SCAN+rVV10": 0.61, "HSE06-D3(BJ)": 0.95}, "dipole_e_Å": 0.14}, {"state": "intermediate 3", "is": "a minimum", "energy_eV": 2.79, "lengths_Å": {"N118–N120": 1.1, "N118–Al6": 2.06, "N118–Al7": 3.58, "N118–Al10": 3.62, "N120–Al4": 4.3, "N120–Al6": 3.16, "N120–Al8": 4.42}}, {"state": "the path's end", "is": "no minimum, but the point to which the atoms were dragged", "energy_eV": 3.36, "lengths_Å": {"N118–N120": 1.09, "N118–Al6": 3.77, "N118–Al7": 4.62, "N118–Al10": 4.69, "N120–Al4": 5.59, "N120–Al6": 4.86, "N120–Al8": 5.65}}, {"state": "the surface after the step", "is": "a minimum", "bonded_neighbours_Å": {"Al4": "N18 1.92, N14 1.93, N16 1.95", "Al6": "N20 1.84, N17 1.85, N16 1.86", "Al7": "N17 1.92, N22 1.93, N19 1.95", "Al8": "N21 1.86, N20 1.90, N18 1.91", "Al10": "N20 1.93, N24 1.93, N22 1.94"}, "bader_charges_e": {"Al4": 1.81, "Al6": 2.4, "Al7": 1.8, "Al8": 1.86, "Al10": 1.83}, "moments_muB": {"cell": 0.0, "Al4": -0.43, "Al3": -0.43, "Al7": 0.43, "Al8": 0.42}, "gap_eV": {"r²SCAN+rVV10": 1.2, "HSE06-D3(BJ)": 1.51}, "band_edges_from_the_vacuum_eV": {"r²SCAN+rVV10": {"highest_filled": -5.15, "lowest_empty": -3.94}, "HSE06-D3(BJ)": {"highest_filled": -5.26, "lowest_empty": -3.75}}, "dipole_e_Å": 0.06}, {"state": "the leaving gas", "is": "a molecule of N₂", "lengths_Å": {"N118–N120": 1.09}, "stiff_vibrations_per_cm": [2431], "bonded_neighbours_Å": {"N118": "N120 1.09", "N120": "N118 1.09"}, "bader_charges_e": {"N118": 0.0, "N120": 0.0}, "homo_lumo_gap_eV": {"r²SCAN+rVV10": 9.16, "HSE06-D3(BJ)": 10.84}}]}, "structures": {"about": "Positions in Å of the reacting groups and the atoms that hold them, with the vacuum along +z. The slab is periodic in its plane, so two bonded atoms may be printed a cell apart. The minima and saddles are r²SCAN+rVV10's.", "the path's start": "Al4 6.05 1.83 16.23; Al6 3.82 3.46 16.65; Al7 1.22 4.70 16.22; Al8 6.20 4.44 16.09; Al10 3.48 6.01 16.18; N14 7.13 0.09 15.61; N16 4.34 1.39 15.60; N17 1.71 3.11 15.42; N18 7.27 3.04 15.34; N19 -0.82 4.76 15.73; N20 4.52 4.73 15.33; N21 7.12 6.01 15.48; N22 1.80 6.32 15.34; N24 4.52 7.70 15.72; N118 2.68 4.80 17.34; N120 5.55 3.21 17.33", "saddle 1": "Al4 6.02 1.87 16.27; Al6 3.72 3.27 16.19; Al7 0.93 4.68 16.22; Al8 6.14 4.54 15.95; Al10 3.68 5.93 16.22; N14 7.14 0.09 15.65; N16 4.32 1.45 15.60; N17 1.81 3.15 15.51; N18 7.20 3.06 15.39; N19 -0.92 4.74 15.61; N20 4.49 4.68 15.11; N21 7.10 6.07 15.43; N22 1.86 6.21 15.55; N24 4.53 7.69 15.73; N118 3.71 4.51 17.61; N120 5.39 3.48 17.25", "saddle 2": "Al4 6.29 1.50 16.17; Al6 3.57 3.07 15.97; Al7 0.86 4.71 16.21; Al8 6.28 4.64 16.12; Al10 3.64 6.20 16.21; N14 7.22 -0.01 15.45; N16 4.43 1.46 15.60; N17 1.77 3.14 15.50; N18 7.14 3.06 15.49; N19 -0.95 4.75 15.59; N20 4.46 4.61 15.49; N21 7.11 6.13 15.37; N22 1.84 6.20 15.47; N24 4.58 7.77 15.61; N118 3.64 2.97 17.98; N120 4.21 2.51 18.82", "the surface after the step": "Al4 6.29 1.53 16.22; Al6 3.55 3.08 15.91; Al7 0.92 4.68 16.22; Al8 6.24 4.63 16.12; Al10 3.62 6.18 16.21; N14 7.21 0.01 15.47; N16 4.44 1.47 15.63; N17 1.76 3.13 15.47; N18 7.14 3.08 15.46; N19 -0.94 4.74 15.63; N20 4.46 4.62 15.45; N21 7.10 6.11 15.39; N22 1.83 6.20 15.46; N24 4.56 7.76 15.62"}, "notes_on_the_results": {"doubts": ["N118–Al10, N120–Al6 and N120–Al8 parted between intermediate 1 and intermediate 2, where no saddle was located, so the saddles given are those of other parts of the step.", "The program warned of the electronic state or energy of saddle 2 (changed order).", "The single point of the path's end, whose energy is the one used, lies 0.13 eV below the run that made its structure, so the two are probably in different electronic states.", "The program warned of the electronic state or energy of the path's end (changed order, unconfirmed state)."]}, "run_times": ["relaxations with the learned potential PET-MAD and D3(BJ) (120 atoms): 59 s on 8 vCPUs (AMD EPYC).", "search for the step's paths with the learned potential PET-MAD and D3(BJ) (120 atoms): 9,518 s on 16 vCPUs (Intel Xeon).", "r²SCAN+rVV10 relaxation in our DFT code, with the learned potential PET-MAD choosing the steps, 3 runs (118 to 120 atoms): 99 to 758 s each on 16 vCPUs (AMD EPYC, Intel Xeon).", "r²SCAN+rVV10 single point in our DFT code, with a search for lower electronic states, 20 runs (118 to 120 atoms): 67 to 1,284 s each on 16 vCPUs (AMD EPYC, Intel Xeon).", "r²SCAN+rVV10 search for saddles and their ends in our DFT code, with the learned potential PET-MAD choosing the steps, 2 runs (120 atoms): 27,539 to 31,974 s each on 16 vCPUs (AMD EPYC).", "r²SCAN+rVV10 relaxation of a molecule in our DFT code, with the learned potential PET-MAD choosing the steps (2 atoms): 20 s on 8 vCPUs (Intel Xeon).", "r²SCAN+rVV10 single point of a molecule in our DFT code, with a search for lower electronic states (2 atoms): 21 s on 8 vCPUs (Intel Xeon).", "rev-vdW-DF2 single point of a molecule in our DFT code, with a search for lower electronic states (2 atoms): 15 s on 8 vCPUs (Intel Xeon).", "RPBE single point of a molecule in our DFT code, with a search for lower electronic states (2 atoms): 15 s on 8 vCPUs (Intel Xeon).", "HSE06-D3(BJ) single point of a molecule in our DFT code, with a search for lower electronic states (2 atoms): 19 s on 8 vCPUs (Intel Xeon).", "rev-vdW-DF2 single point in our DFT code, with a search for lower electronic states (120 atoms): 113 s on 16 vCPUs (Intel Xeon).", "RPBE single point in our DFT code, with a search for lower electronic states (120 atoms): 145 s on 16 vCPUs (Intel Xeon).", "HSE06-D3(BJ) single point in our DFT code, with a search for lower electronic states (120 atoms): 362 s on 16 vCPUs (AMD EPYC).", "rev-vdW-DF2 single points on 3 structures in our DFT code, with a search for lower electronic states (120 atoms): 945 s on 16 vCPUs (Intel Xeon).", "RPBE single points on 3 structures in our DFT code, with a search for lower electronic states (120 atoms): 438 s on 16 vCPUs (AMD EPYC).", "HSE06-D3(BJ) single points on 3 structures in our DFT code, with a search for lower electronic states (120 atoms): 2,193 s on 16 vCPUs (AMD EPYC).", "r²SCAN+rVV10 force constants by finite differences in our DFT code, 4 runs (118 to 120 atoms): 1,106 to 11,146 s each on 16 vCPUs (AMD EPYC, AMD EPYC 9755, Intel Xeon).", "r²SCAN+rVV10 force constants by finite differences in our DFT code (2 atoms): 74 s on 8 vCPUs (Intel Xeon)."]}